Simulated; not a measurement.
{"formula": "Er3O2F5", "space_group": "Pnma", "property": "band gap under pressure", "method": {"name": "r²SCAN, from cells of slightly less and more volume with the shape and atoms relaxed, at 0 K", "program": "our DFT code", "known_error": "In our tests of r²SCAN on nine mostly stiff crystals without moments, the gap's dE/d ln V was on average 1.0 eV from the measured one and its dE/dP 7 meV per GPa, though a soft crystal's error per GPa can be many times that; none of those tests used our PAW files with 4f in the core."}, "notes": ["With 4f held in the core, the band edges are those of the other electrons, and the real crystal may have a 4f level between them.", "The remaining notes are on the crystal's structure and ground state.", "Er is calculated as trivalent, with its 4f electrons held in the core, so their moment and levels are left out. Its PAW file is pslibrary's, regenerated with an added f projector that was set by agreement with VASP.", "The gap in r²SCAN is usually too narrow, but the 4f levels that are left out, above all Pr's and Tb's, can really lie inside a wide gap, and make the real one narrower still."], "values": {"gap_slope_with_pressure_meV_per_GPa": 44.5, "gap_slope_with_log_volume_eV": -5.35, "least_direct_gap_slope_with_log_volume_eV": -5.35, "hydrostatic_bulk_modulus_GPa": 120}, "structure": {"cell": {"a": 5.557, "b": 16.897, "c": 5.294}, "sites": [["Er", "4c", 0.2383, 0.25, 0.0415], ["Er", "8d", 0.1737, 0.0972, 0.4622], ["O", "8d", 0.0378, 0.6684, 0.7973], ["F", "4c", 0.1134, 0.25, 0.6385], ["F", "8d", 0.115, 0.5137, 0.7158], ["F", "8d", 0.1646, 0.6261, 0.3269]], "relaxed_in": "r²SCAN", "starting_structure": "a calculated one from the Materials Project"}, "ground_state": {"method": "r²SCAN", "program": "our DFT code", "energy_above_hull_meV_per_atom": 0, "band_gap_eV": 6.43, "magnetic_order_without_4f_moments": "none"}, "notes_on_the_results": {"notes": ["With 2% less and more volume (steps of 0.02 in ln V), and the shape and atoms relaxed, the pressure changes by +2.48 and −2.33 GPa, which is a bulk modulus of 120 GPa. Each 1% of volume changes a by 0.24%, b by 0.42% and c by 0.34%.", "The r²SCAN gap changes by +107 meV when squeezed and by −107 meV when stretched, so dE/d ln V is −5.35 eV and dE/dP is 44.5 meV per GPa.", "The gap stays direct, so the least direct gap has nearly the same slope."]}, "run_times": {"this_property": ["Our DFT code, r²SCAN relaxation in a fixed cell, 6 runs (40 atoms, 100 k-points): from 25 s (4 steps) to 93 s (5 steps) on 16 vCPUs, summing to 4.8 min.", "Our DFT code, r²SCAN single point with band energies, 3 runs (40 atoms, 18 k-points): from 12 s (bands at 32 k-points) to 16 s (bands at 39 k-points) on 16 vCPUs (AMD EPYC), summing to 44 s.", "Together these used 88 vCPU-minutes."]}}